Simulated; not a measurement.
{"formula": "Ba2Rh4SnSb3", "space_group": "P-4m2", "property": "magnetic moments under pressure", "method": {"name": "r²SCAN, from cells of slightly less and more volume with the shape and atoms relaxed, at 0 K", "program": "dft", "known_error": "In our tests of r²SCAN on three strongly magnetic metals, the net moment's fall with pressure was within 12% of the measured one in two of them, but three times too small in YFe₂, and in 29 crystals whose d ln m/d ln V was 1 or more, another meta-GGA found no magnetic order in half, and typically differed by a factor of two in the rest."}, "notes": ["The values leave out spin–orbit coupling.", "The remaining notes are on the crystal's structure and ground state.", "The magnetic orders were compared without spin–orbit coupling, which is strong on Rh, and can change which is lowest."], "caution": "Some of these results are doubtful; see the notes after them.", "values": {"log_moment_slope_with_log_volume": 2.29, "hydrostatic_bulk_modulus_GPa": 94.1}, "structure": {"cell": {"a": 4.638, "c": 10.768}, "sites": [["Ba", "2g", 0, 0.5, 0.249], ["Rh", "1a", 0, 0, 0], ["Rh", "1b", 0.5, 0.5, 0], ["Rh", "2g", 0, 0.5, 0.6251], ["Sn", "1c", 0.5, 0.5, 0.5], ["Sb", "1d", 0, 0, 0.5], ["Sb", "2g", 0, 0.5, 0.8759]], "relaxed_in": "r²SCAN", "starting_structure": "a calculated one from the Alexandria database"}, "ground_state": {"method": "r²SCAN", "program": "dft", "energy_above_hull_meV_per_atom": 31, "magnetic_order": "antiferromagnetic", "kind_of_order_is_decided_in_this_method": false}, "notes_on_the_results": {"notes": ["With 2% less and more volume (steps of 0.02 in ln V), and the shape and atoms relaxed, in the same magnetic order, the pressure changes by +1.99 and −1.78 GPa, which is a bulk modulus of 94.1 GPa. Each 1% of volume changes a by 0.34% and c by 0.32%.", "The integral of the spin density's size, which is 0.09 μB per atom, changes by −4.22% when squeezed and by +4.94% when stretched, so d ln m/d ln V is 2.29.", "Its elastic constants didn't settle whether the structure is mechanically stable, and these results are for it with its symmetry kept.", "The remaining notes are on the crystal's structure and ground state.", "The magnetic order is undecided, since the lowest states are too close to rank with confidence. DFT often gives a metal weak moments that the real one lacks, so this one's may not be real."]}, "run_times": {"this_property": ["r²SCAN relaxation in a fixed cell, 5 runs (20 atoms, 256 k-points, spin-polarised): from 65 s (2 steps) to 97 s (3 steps) on 16 vCPUs (AMD EPYC), summing to 7.2 min."]}}